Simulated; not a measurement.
{"material": "amorphous Ca₀.₆Al₀.₄O₁.₂ on 4H-SiC", "family": "amorphous insulators on GaN and silicon carbide", "design": {"channel": "4H-SiC", "host": "Ca", "guest": "Al", "share": 0.4, "nitrogen": 0}, "what": "one periodic stack of amorphous Ca₀.₆Al₀.₄O₁.₂ and 4H-SiC(0001), with two interfaces", "formula": "Al20Ca30C120H24O72Si120", "method": "Quenched from the melt with the learned potential PET-MAD, and partly relaxed in r²SCAN with the channel's inner planes held. The barriers use this stack's line-up, HSE06 edges for the channel, and dielectric-dependent PBE0 edges for the vibrating glass. The channel is two mirrored halves, whose backs are capped with hydrogen and face each other across a gap.", "check_against_measurements": {"summary": "Barriers for holes were compared with 18 photoemission values from three groups, mostly of simple oxides on GaN. A change of insulator within one group's values was 0.63 eV off, against 1.03 eV for predicting no change, but among the metal oxides alone it was hardly better than predicting no change. Barriers for electrons failed the same check (1.6 eV off, no better than no change), and oxynitrides, the interface's own dipole and the other properties are unchecked.", "properties": {"barrier for holes": {"bar": "missed, with an error in a change of 0.63 eV, where 0.5 was allowed and predicting no change gives 1.03", "least_change_taken_as_resolved": "0.65 eV"}}, "failed": {"barrier for electrons": "an error in a change of 1.63 eV, against a bar of 0.50 and 1.60 for predicting no change"}}, "known_limit": "Against 12 measured cases on GaN and SiC, ten of this method's conduction edges were within about 0.8 eV, as often high as low. MgO's was about 3 eV too low, and that of an oxide of Al and Ti 1.5 eV too high. So a change in the barrier for electrons between insulators was no better than predicting none.", "caveats": ["By our own rule, a cell is partly crystallised if its cations' strongest Bragg peak is over half a perfect crystal's. Glassy ones have 0.15 to 0.4 of it, and some lie between.", "The hybrid's gaps of these glasses can miss those of real films by about 2 eV either way. Silica's is 9.9 eV against a measured 8.9 (Afanas'ev and Stesmans, 2000), and MgO's barriers on GaN are 2.3 eV for holes and 0.1 for electrons, against a measured 1.2 and 2.8 (Supardan and colleagues, 2019)."], "quench_ps": 13.8, "partly_crystallised": false, "strongest_bragg_peak_of_the_cations": 0.257, "barriers_ev": {"electrons": -0.038, "holes": 2.89}, "r2scan_gap_at_one_k_point_ev": 1.215, "largest_force_left_ev_angstrom": 0.112, "structure_from_learned_potential": {"lattice_angstrom": [[9.228, 5.328, 0.0], [-9.228, 5.328, 0.0], [0.0, 0.0, 48.809]], "sites_fractional": [["Si", 0.0035, 0.502, 0.5548], ["Si", 0.1618, 0.8318, 0.5628], ["Si", 0.0021, 0.0088, 0.5624], ["Si", 0.1733, 0.3385, 0.5629], ["Si", 0.3387, 0.6719, 0.5622], ["Si", 0.3278, 0.1612, 0.5628], ["Si", 0.5065, 0.5057, 0.5622], ["Si", 0.6714, 0.8384, 0.5626], ["Si", 0.5023, 0.0048, 0.5622], ["Si", 0.6704, 0.3365, 0.5626], ["Si", 0.8357, 0.6747, 0.5605], ["Si", 0.8314, 0.1673, 0.5613], ["C", 0.1701, 0.6698, 0.5483], ["C", 0.331, 0.9969, 0.549], ["C", 0.1685, 0.1717, 0.5485], ["C", 0.3387, 0.5045, 0.5493], ["C", 0.5045, 0.8378, 0.5492], ["C", 0.5012, 0.3346, 0.5502], ["C", 0.6685, 0.671, 0.5483], ["C", 0.8337, 0.0026, 0.5484], ["C", 0.6678, 0.1715, 0.5483], ["C", 0.8358, 0.5047, 0.5486], ["C", 0.0015, 0.8391, 0.5486], ["C", 0.0028, 0.3342, 0.5486], ["Si", 0.1681, 0.6681, 0.5093], ["Si", 0.3326, 0.9994, 0.5105], ["Si", 0.1672, 0.1675, 0.5103], ["Si", 0.3348, 0.5005, 0.5104], ["Si", 0.5013, 0.8342, 0.5104], ["Si", 0.4995, 0.3329, 0.5108], ["Si", 0.6665, 0.6678, 0.5099], ["Si", 0.8328, 0.9998, 0.5101], ["Si", 0.666, 0.167, 0.51], ["Si", 0.833, 0.5004, 0.5093], ["Si", 0.0007, 0.8353, 0.5101], ["Si", 0.0007, 0.3326, 0.5094], ["C", 0.1667, 0.5, 0.4971], ["C", 0.3333, 0.8333, 0.4971], ["C", 0.1667, 1.0, 0.4971], ["C", 0.3333, 0.3333, 0.4971], ["C", 0.5, 0.6667, 0.4971], ["C", 0.5, 0.1667, 0.4971], ["C", 0.6667, 0.5, 0.4971], ["C", 0.8333, 0.8333, 0.4971], ["C", 0.6667, 1.0, 0.4971], ["C", 0.8333, 0.3333, 0.4971], ["C", 0.0, 0.6667, 0.4971], ["C", 0.0, 0.1667, 0.4971], ["Si", 0.1667, 0.5, 0.4583], ["Si", 0.3333, 0.8333, 0.4583], ["Si", 0.1667, 1.0, 0.4583], ["Si", 0.3333, 0.3333, 0.4583], ["Si", 0.5, 0.6667, 0.4583], ["Si", 0.5, 0.1667, 0.4583], ["Si", 0.6667, 0.5, 0.4583], ["Si", 0.8333, 0.8333, 0.4583], ["Si", 0.6667, 1.0, 0.4583], ["Si", 0.8333, 0.3333, 0.4583], ["Si", 0.0, 0.6667, 0.4583], ["Si", 0.0, 0.1667, 0.4583], ["C", 0.1667, 0.6667, 0.4454], ["C", 0.3333, 0.0, 0.4454], ["C", 0.1667, 0.1667, 0.4454], ["C", 0.3333, 0.5, 0.4454], ["C", 0.5, 0.8333, 0.4454], ["C", 0.5, 0.3333, 0.4454], ["C", 0.6667, 0.6667, 0.4454], ["C", 0.8333, 0.0, 0.4454], ["C", 0.6667, 0.1667, 0.4454], ["C", 0.8333, 0.5, 0.4454], ["C", 0.0, 0.8333, 0.4454], ["C", 0.0, 0.3333, 0.4454], ["Si", 0.1667, 0.6667, 0.4067], ["Si", 0.3333, 0.0, 0.4067], ["Si", 0.1667, 0.1667, 0.4067], ["Si", 0.3333, 0.5, 0.4067], ["Si", 0.5, 0.8333, 0.4067], ["Si", 0.5, 0.3333, 0.4067], ["Si", 0.6667, 0.6667, 0.4067], ["Si", 0.8333, 0.0, 0.4067], ["Si", 0.6667, 0.1667, 0.4067], ["Si", 0.8333, 0.5, 0.4067], ["Si", 0.0, 0.8333, 0.4067], ["Si", 0.0, 0.3333, 0.4067], ["C", 1.0, 0.5, 0.3939], ["C", 0.1667, 0.8333, 0.3939], ["C", 0.0, 0.0, 0.3939], ["C", 0.1667, 0.3333, 0.3939], ["C", 0.3333, 0.6667, 0.3939], ["C", 0.3333, 0.1667, 0.3939], ["C", 0.5, 0.5, 0.3939], ["C", 0.6667, 0.8333, 0.3939], ["C", 0.5, 1.0, 0.3939], ["C", 0.6667, 0.3333, 0.3939], ["C", 0.8333, 0.6667, 0.3939], ["C", 0.8333, 0.1667, 0.3939], ["Si", 1.0, 0.5, 0.3551], ["Si", 0.1667, 0.8333, 0.3551], ["Si", 0.0, 0.0, 0.3551], ["Si", 0.1667, 0.3333, 0.3551], ["Si", 0.3333, 0.6667, 0.3551], ["Si", 0.3333, 0.1667, 0.3551], ["Si", 0.5, 0.5, 0.3551], ["Si", 0.6667, 0.8333, 0.3551], ["Si", 0.5, 1.0, 0.3551], ["Si", 0.6667, 0.3333, 0.3551], ["Si", 0.8333, 0.6667, 0.3551], ["Si", 0.8333, 0.1667, 0.3551], ["C", 0.1667, 0.6667, 0.3422], ["C", 0.3333, 0.0, 0.3422], ["C", 0.1667, 0.1667, 0.3422], ["C", 0.3333, 0.5, 0.3422], ["C", 0.5, 0.8333, 0.3422], ["C", 0.5, 0.3333, 0.3422], ["C", 0.6667, 0.6667, 0.3422], ["C", 0.8333, 0.0, 0.3422], ["C", 0.6667, 0.1667, 0.3422], ["C", 0.8333, 0.5, 0.3422], ["C", 0.0, 0.8333, 0.3422], ["C", 0.0, 0.3333, 0.3422], ["H", 0.1667, 0.6667, 0.3203], ["H", 0.3333, 0.0, 0.3203], ["H", 0.1667, 0.1667, 0.3203], ["H", 0.3333, 0.5, 0.3203], ["H", 0.5, 0.8333, 0.3203], ["H", 0.5, 0.3333, 0.3203], ["H", 0.6667, 0.6667, 0.3203], ["H", 0.8333, 0.0, 0.3203], ["H", 0.6667, 0.1667, 0.3203], ["H", 0.8333, 0.5, 0.3203], ["H", 0.0, 0.8333, 0.3203], ["H", 0.0, 0.3333, 0.3203], ["Si", 0.0047, 0.5043, 0.9998], ["Si", 0.1651, 0.8354, 0.998], ["Si", 0.9987, 0.0053, 0.998], ["Si", 0.1673, 0.335, 0.0001], ["Si", 0.3321, 0.6697, 0.0024], ["Si", 0.3358, 0.1723, 0.9984], ["Si", 0.4989, 0.5048, 0.0011], ["Si", 0.6696, 0.8419, 0.9983], ["Si", 0.4968, 0.0021, 0.9977], ["Si", 0.6668, 0.3403, 0.0006], ["Si", 0.8349, 0.6713, 0.999], ["Si", 0.8325, 0.1725, 0.0008], ["C", 0.1659, 0.671, 0.0135], ["C", 0.3325, 0.0026, 0.0116], ["C", 0.1668, 0.1684, 0.0119], ["C", 0.3323, 0.5018, 0.0138], ["C", 0.5019, 0.8383, 0.012], ["C", 0.5002, 0.338, 0.0133], ["C", 0.6685, 0.6734, 0.012], ["C", 0.8334, 0.0047, 0.0127], ["C", 0.6634, 0.17, 0.0121], ["C", 0.8369, 0.505, 0.0124], ["C", 0.9995, 0.838, 0.0114], ["C", 0.0011, 0.3368, 0.0129], ["Si", 0.1661, 0.6676, 0.0518], ["Si", 0.3332, 0.0003, 0.0507], ["Si", 0.1665, 0.1665, 0.051], ["Si", 0.333, 0.4997, 0.0521], ["Si", 0.5009, 0.8349, 0.0512], ["Si", 0.4997, 0.3336, 0.0517], ["Si", 0.6675, 0.6685, 0.0512], ["Si", 0.8334, 0.0003, 0.0513], ["Si", 0.6654, 0.1668, 0.0512], ["Si", 0.8343, 0.5011, 0.0514], ["Si", 1.0, 0.8344, 0.0508], ["Si", 0.0003, 0.3339, 0.0516], ["C", 0.1667, 0.5, 0.0644], ["C", 0.3333, 0.8333, 0.0644], ["C", 0.1667, 1.0, 0.0644], ["C", 0.3333, 0.3333, 0.0644], ["C", 0.5, 0.6667, 0.0644], ["C", 0.5, 0.1667, 0.0644], ["C", 0.6667, 0.5, 0.0644], ["C", 0.8333, 0.8333, 0.0644], ["C", 0.6667, 1.0, 0.0644], ["C", 0.8333, 0.3333, 0.0644], ["C", 0.0, 0.6667, 0.0644], ["C", 0.0, 0.1667, 0.0644], ["Si", 0.1667, 0.5, 0.1032], ["Si", 0.3333, 0.8333, 0.1032], ["Si", 0.1667, 1.0, 0.1032], ["Si", 0.3333, 0.3333, 0.1032], ["Si", 0.5, 0.6667, 0.1032], ["Si", 0.5, 0.1667, 0.1032], ["Si", 0.6667, 0.5, 0.1032], ["Si", 0.8333, 0.8333, 0.1032], ["Si", 0.6667, 1.0, 0.1032], ["Si", 0.8333, 0.3333, 0.1032], ["Si", 0.0, 0.6667, 0.1032], ["Si", 0.0, 0.1667, 0.1032], ["C", 0.1667, 0.6667, 0.1161], ["C", 0.3333, 0.0, 0.1161], ["C", 0.1667, 0.1667, 0.1161], ["C", 0.3333, 0.5, 0.1161], ["C", 0.5, 0.8333, 0.1161], ["C", 0.5, 0.3333, 0.1161], ["C", 0.6667, 0.6667, 0.1161], ["C", 0.8333, 0.0, 0.1161], ["C", 0.6667, 0.1667, 0.1161], ["C", 0.8333, 0.5, 0.1161], ["C", 0.0, 0.8333, 0.1161], ["C", 0.0, 0.3333, 0.1161], ["Si", 0.1667, 0.6667, 0.1548], ["Si", 0.3333, 0.0, 0.1548], ["Si", 0.1667, 0.1667, 0.1548], ["Si", 0.3333, 0.5, 0.1548], ["Si", 0.5, 0.8333, 0.1548], ["Si", 0.5, 0.3333, 0.1548], ["Si", 0.6667, 0.6667, 0.1548], ["Si", 0.8333, 0.0, 0.1548], ["Si", 0.6667, 0.1667, 0.1548], ["Si", 0.8333, 0.5, 0.1548], ["Si", 0.0, 0.8333, 0.1548], ["Si", 0.0, 0.3333, 0.1548], ["C", 1.0, 0.5, 0.1675], ["C", 0.1667, 0.8333, 0.1675], ["C", 0.0, 0.0, 0.1675], ["C", 0.1667, 0.3333, 0.1675], ["C", 0.3333, 0.6667, 0.1675], ["C", 0.3333, 0.1667, 0.1675], ["C", 0.5, 0.5, 0.1675], ["C", 0.6667, 0.8333, 0.1675], ["C", 0.5, 1.0, 0.1675], ["C", 0.6667, 0.3333, 0.1675], ["C", 0.8333, 0.6667, 0.1675], ["C", 0.8333, 0.1667, 0.1675], ["Si", 1.0, 0.5, 0.2063], ["Si", 0.1667, 0.8333, 0.2063], ["Si", 0.0, 0.0, 0.2063], ["Si", 0.1667, 0.3333, 0.2063], ["Si", 0.3333, 0.6667, 0.2063], ["Si", 0.3333, 0.1667, 0.2063], ["Si", 0.5, 0.5, 0.2063], ["Si", 0.6667, 0.8333, 0.2063], ["Si", 0.5, 1.0, 0.2063], ["Si", 0.6667, 0.3333, 0.2063], ["Si", 0.8333, 0.6667, 0.2063], ["Si", 0.8333, 0.1667, 0.2063], ["C", 0.1667, 0.6667, 0.2193], ["C", 0.3333, 0.0, 0.2193], ["C", 0.1667, 0.1667, 0.2193], ["C", 0.3333, 0.5, 0.2193], ["C", 0.5, 0.8333, 0.2193], ["C", 0.5, 0.3333, 0.2193], ["C", 0.6667, 0.6667, 0.2193], ["C", 0.8333, 0.0, 0.2193], ["C", 0.6667, 0.1667, 0.2193], ["C", 0.8333, 0.5, 0.2193], ["C", 0.0, 0.8333, 0.2193], ["C", 0.0, 0.3333, 0.2193], ["H", 0.1667, 0.6667, 0.2412], ["H", 0.3333, 0.0, 0.2412], ["H", 0.1667, 0.1667, 0.2412], ["H", 0.3333, 0.5, 0.2412], ["H", 0.5, 0.8333, 0.2412], ["H", 0.5, 0.3333, 0.2412], ["H", 0.6667, 0.6667, 0.2412], ["H", 0.8333, 0.0, 0.2412], ["H", 0.6667, 0.1667, 0.2412], ["H", 0.8333, 0.5, 0.2412], ["H", 0.0, 0.8333, 0.2412], ["H", 0.0, 0.3333, 0.2412], ["O", 0.4588, 0.4562, 0.7591], ["O", 0.9816, 0.0119, 0.9646], ["O", 0.8741, 0.3614, 0.7285], ["O", 0.1371, 0.8042, 0.5958], ["Ca", 0.2267, 0.9455, 0.8717], ["O", 0.4069, 0.4011, 0.6561], ["Ca", 0.3338, 0.8511, 0.6218], ["Al", 0.6858, 0.6652, 0.6161], ["O", 0.9547, 0.3238, 0.8093], ["O", 0.9505, 0.4253, 0.9086], ["O", 0.2206, 0.1466, 0.9066], ["O", 0.8314, 0.1704, 0.5938], ["O", 0.7515, 0.7742, 0.8629], ["O", 0.0331, 0.2415, 0.8779], ["Ca", 0.0306, 0.2847, 0.7421], ["O", 0.218, 0.1341, 0.851], ["Ca", 0.0292, 0.8906, 0.6252], ["Ca", 0.333, 0.5229, 0.6249], ["O", 0.986, 0.649, 0.6875], ["O", 0.4891, 0.7147, 0.725], ["O", 0.4514, 0.0215, 0.8481], ["O", 0.8407, 0.9923, 0.6455], ["O", 0.0204, 0.8295, 0.834], ["Al", 0.1926, 0.2307, 0.8788], ["Ca", 0.0056, 0.6103, 0.7383], ["O", 0.4282, 0.1515, 0.7648], ["O", 0.4882, 0.0953, 0.9052], ["Ca", 0.7331, 0.2989, 0.8235], ["Al", 0.6668, 0.8879, 0.632], ["Ca", 0.797, 0.9977, 0.6907], ["O", 0.6937, 0.1027, 0.7951], ["O", 0.8208, 0.6713, 0.6431], ["O", 0.2357, 0.6578, 0.654], ["Ca", 0.9352, 0.9143, 0.7433], ["O", 0.5559, 0.9426, 0.6494], ["O", 0.8219, 0.655, 0.9649], ["Ca", 0.4365, 0.6967, 0.6771], ["O", 0.3714, 0.2894, 0.8086], ["O", 0.3354, 0.679, 0.5949], ["Al", 0.1738, 0.749, 0.6762], ["Ca", 0.1321, 0.079, 0.8085], ["O", 0.828, 0.1708, 0.9672], ["O", 0.7478, 0.1956, 0.8706], ["O", 0.4122, 0.2123, 0.7002], ["O", 0.3215, 0.6583, 0.9692], ["O", 0.5641, 0.3112, 0.8554], ["Ca", 0.4646, 0.0496, 0.6804], ["Al", 0.5604, 0.1523, 0.8728], ["O", 0.3887, 0.8725, 0.7588], ["O", 0.0268, 0.5072, 0.9659], ["O", 0.6809, 0.8656, 0.9637], ["O", 0.6765, 0.4991, 0.6904], ["Ca", 0.4651, 0.799, 0.9387], ["O", 0.8103, 0.7966, 0.7001], ["Al", 0.3933, 0.2872, 0.8438], ["Ca", 0.4754, 0.3104, 0.6194], ["Ca", 0.6622, 0.2006, 0.7509], ["Ca", 0.6057, 0.5407, 0.8774], ["O", 0.6038, 0.0262, 0.7153], ["O", 0.1726, 0.7713, 0.9024], ["Ca", 0.8252, 0.3854, 0.684], ["Ca", 0.3432, 0.3474, 0.9346], ["O", 0.4933, 0.9969, 0.9638], ["O", 0.5264, 0.5218, 0.5966], ["O", 0.1491, 0.9245, 0.7366], ["Al", 0.473, 0.3258, 0.7785], ["Ca", 0.9127, 0.5284, 0.6186], ["Ca", 0.9977, 0.652, 0.9346], ["O", 0.3139, 0.1434, 0.5953], ["O", 0.9737, 0.1097, 0.7746], ["O", 0.204, 0.9129, 0.6603], ["O", 0.3434, 0.1844, 0.9654], ["O", 0.1549, 0.8262, 0.9649], ["O", 0.8821, 0.0031, 0.8252], ["O", 0.8274, 0.6597, 0.751], ["O", 0.3171, 0.811, 0.7012], ["O", 0.5798, 0.7012, 0.6411], ["Al", 0.51, 0.3515, 0.6771], ["O", 0.2112, 0.9142, 0.7931], ["Al", 0.2885, 0.9702, 0.7597], ["Ca", 0.6821, 0.1775, 0.6249], ["O", 0.144, 0.511, 0.7658], ["Al", 0.6569, 0.5087, 0.9525], ["Al", 0.786, 0.5855, 0.7839], ["O", 0.8157, 0.0853, 0.9166], ["Ca", 0.2845, 0.0086, 0.9349], ["O", 0.1775, 0.351, 0.5959], ["Al", 0.0655, 0.5028, 0.7978], ["Al", 0.8967, 0.2562, 0.8957], ["Ca", 0.1798, 0.065, 0.6984], ["Al", 0.0932, 0.7551, 0.8115], ["O", 0.1818, 0.6547, 0.8199], ["O", 0.5841, 0.2643, 0.656], ["O", 0.6639, 0.3946, 0.7857], ["Ca", 0.9931, 0.2018, 0.624], ["O", 0.5106, 0.0129, 0.595], ["O", 0.175, 0.35, 0.9663], ["Ca", 0.1611, 0.5662, 0.8861], ["O", 0.3588, 0.3956, 0.8677], ["Ca", 0.6601, 0.193, 0.9384], ["Ca", 0.8084, 0.0022, 0.8697], ["Ca", 0.6247, 0.5961, 0.7272], ["Al", 0.4557, 0.8611, 0.7265], ["Al", 0.1809, 0.5037, 0.9519], ["O", 0.681, 0.8283, 0.5968], ["O", 0.8994, 0.3471, 0.6439], ["Al", 0.8707, 0.1277, 0.8009], ["O", 0.0059, 0.1113, 0.7128], ["O", 0.6885, 0.3538, 0.5959], ["Ca", 0.3816, 0.6096, 0.7661], ["O", 0.8274, 0.6729, 0.5938], ["O", 0.5062, 0.5088, 0.9675], ["O", 0.2768, 0.5418, 0.9211], ["O", 0.6154, 0.4836, 0.9187], ["O", 0.0015, 0.0206, 0.595], ["Al", 0.8261, 0.6705, 0.6796], ["Ca", 0.4513, 0.9528, 0.8065], ["Al", 0.8436, 0.814, 0.8318], ["O", 0.6688, 0.3596, 0.9669], ["O", 0.9585, 0.5963, 0.7926], ["O", 0.7529, 0.6938, 0.8054], ["Al", 0.8408, 0.0311, 0.9503]]}, "structure_after_r2scan": {"lattice_angstrom": [[9.228, 5.328, 0.0], [-9.228, 5.328, 0.0], [0.0, 0.0, 48.809]], "sites_fractional": [["Si", 0.0023, 0.4984, 0.553], ["Si", 0.1613, 0.8285, 0.5627], ["Si", 0.0007, 0.0023, 0.5625], ["Si", 0.1684, 0.3319, 0.5626], ["Si", 0.3366, 0.6665, 0.5616], ["Si", 0.3265, 0.1586, 0.5628], ["Si", 0.5039, 0.4983, 0.5621], ["Si", 0.6682, 0.8316, 0.5629], ["Si", 0.497, 0.998, 0.562], ["Si", 0.6667, 0.3295, 0.5627], ["Si", 0.8346, 0.6705, 0.561], ["Si", 0.8284, 0.1608, 0.5611], ["C", 0.1688, 0.6663, 0.5482], ["C", 0.3288, 0.9942, 0.5489], ["C", 0.1659, 0.1668, 0.5486], ["C", 0.336, 0.4986, 0.5495], ["C", 0.5025, 0.833, 0.5492], ["C", 0.4997, 0.3299, 0.5499], ["C", 0.6666, 0.6654, 0.5487], ["C", 0.832, 0.9969, 0.5488], ["C", 0.6649, 0.1654, 0.5485], ["C", 0.8338, 0.5001, 0.5493], ["C", 0.9999, 0.834, 0.5488], ["C", 0.9996, 0.3297, 0.5485], ["Si", 0.168, 0.6678, 0.509], ["Si", 0.3319, 0.999, 0.5105], ["Si", 0.1668, 0.1667, 0.5103], ["Si", 0.3346, 0.4994, 0.5104], ["Si", 0.5014, 0.8335, 0.5104], ["Si", 0.4992, 0.3318, 0.5107], ["Si", 0.6665, 0.6672, 0.5101], ["Si", 0.8323, 0.9986, 0.5103], ["Si", 0.6652, 0.1658, 0.5101], ["Si", 0.8326, 0.4999, 0.5092], ["Si", 0.0004, 0.8346, 0.5102], ["Si", 0.0001, 0.3318, 0.5091], ["C", 0.1667, 0.5, 0.4971], ["C", 0.3333, 0.8333, 0.4971], ["C", 0.1667, 1.0, 0.4971], ["C", 0.3333, 0.3333, 0.4971], ["C", 0.5, 0.6667, 0.4971], ["C", 0.5, 0.1667, 0.4971], ["C", 0.6667, 0.5, 0.4971], ["C", 0.8333, 0.8333, 0.4971], ["C", 0.6667, 1.0, 0.4971], ["C", 0.8333, 0.3333, 0.4971], ["C", 0.0, 0.6667, 0.4971], ["C", 0.0, 0.1667, 0.4971], ["Si", 0.1667, 0.5, 0.4583], ["Si", 0.3333, 0.8333, 0.4583], ["Si", 0.1667, 1.0, 0.4583], ["Si", 0.3333, 0.3333, 0.4583], ["Si", 0.5, 0.6667, 0.4583], ["Si", 0.5, 0.1667, 0.4583], ["Si", 0.6667, 0.5, 0.4583], ["Si", 0.8333, 0.8333, 0.4583], ["Si", 0.6667, 1.0, 0.4583], ["Si", 0.8333, 0.3333, 0.4583], ["Si", 0.0, 0.6667, 0.4583], ["Si", 0.0, 0.1667, 0.4583], ["C", 0.1667, 0.6667, 0.4454], ["C", 0.3333, 0.0, 0.4454], ["C", 0.1667, 0.1667, 0.4454], ["C", 0.3333, 0.5, 0.4454], ["C", 0.5, 0.8333, 0.4454], ["C", 0.5, 0.3333, 0.4454], ["C", 0.6667, 0.6667, 0.4454], ["C", 0.8333, 0.0, 0.4454], ["C", 0.6667, 0.1667, 0.4454], ["C", 0.8333, 0.5, 0.4454], ["C", 0.0, 0.8333, 0.4454], ["C", 0.0, 0.3333, 0.4454], ["Si", 0.1667, 0.6667, 0.4067], ["Si", 0.3333, 0.0, 0.4067], ["Si", 0.1667, 0.1667, 0.4067], ["Si", 0.3333, 0.5, 0.4067], ["Si", 0.5, 0.8333, 0.4067], ["Si", 0.5, 0.3333, 0.4067], ["Si", 0.6667, 0.6667, 0.4067], ["Si", 0.8333, 0.0, 0.4067], ["Si", 0.6667, 0.1667, 0.4067], ["Si", 0.8333, 0.5, 0.4067], ["Si", 0.0, 0.8333, 0.4067], ["Si", 0.0, 0.3333, 0.4067], ["C", 1.0, 0.5, 0.3939], ["C", 0.1667, 0.8333, 0.3939], ["C", 0.0, 0.0, 0.3939], ["C", 0.1667, 0.3333, 0.3939], ["C", 0.3333, 0.6667, 0.3939], ["C", 0.3333, 0.1667, 0.3939], ["C", 0.5, 0.5, 0.3939], ["C", 0.6667, 0.8333, 0.3939], ["C", 0.5, 1.0, 0.3939], ["C", 0.6667, 0.3333, 0.3939], ["C", 0.8333, 0.6667, 0.3939], ["C", 0.8333, 0.1667, 0.3939], ["Si", 1.0, 0.5, 0.3551], ["Si", 0.1667, 0.8333, 0.3551], ["Si", 0.0, 0.0, 0.3551], ["Si", 0.1667, 0.3333, 0.3551], ["Si", 0.3333, 0.6667, 0.3551], ["Si", 0.3333, 0.1667, 0.3551], ["Si", 0.5, 0.5, 0.3551], ["Si", 0.6667, 0.8333, 0.3551], ["Si", 0.5, 1.0, 0.3551], ["Si", 0.6667, 0.3333, 0.3551], ["Si", 0.8333, 0.6667, 0.3551], ["Si", 0.8333, 0.1667, 0.3551], ["C", 0.1667, 0.6667, 0.3422], ["C", 0.3333, 0.0, 0.3422], ["C", 0.1667, 0.1667, 0.3422], ["C", 0.3333, 0.5, 0.3422], ["C", 0.5, 0.8333, 0.3422], ["C", 0.5, 0.3333, 0.3422], ["C", 0.6667, 0.6667, 0.3422], ["C", 0.8333, 0.0, 0.3422], ["C", 0.6667, 0.1667, 0.3422], ["C", 0.8333, 0.5, 0.3422], ["C", 0.0, 0.8333, 0.3422], ["C", 0.0, 0.3333, 0.3422], ["H", 0.1667, 0.6667, 0.3203], ["H", 0.3333, 0.0, 0.3203], ["H", 0.1667, 0.1667, 0.3203], ["H", 0.3333, 0.5, 0.3203], ["H", 0.5, 0.8333, 0.3203], ["H", 0.5, 0.3333, 0.3203], ["H", 0.6667, 0.6667, 0.3203], ["H", 0.8333, 0.0, 0.3203], ["H", 0.6667, 0.1667, 0.3203], ["H", 0.8333, 0.5, 0.3203], ["H", 0.0, 0.8333, 0.3203], ["H", 0.0, 0.3333, 0.3203], ["Si", 0.0037, 0.5015, 0.9998], ["Si", 0.1663, 0.8348, 0.9987], ["Si", 0.9986, 0.0014, 0.9989], ["Si", 0.1664, 0.3327, 0.001], ["Si", 0.3333, 0.6686, 0.0009], ["Si", 0.3348, 0.1705, 0.9994], ["Si", 0.4973, 0.5011, 0.0012], ["Si", 0.6672, 0.8368, 0.9994], ["Si", 0.4986, 0.003, 0.9985], ["Si", 0.6666, 0.3361, 0.0012], ["Si", 0.8306, 0.6665, 0.9995], ["Si", 0.8327, 0.1683, 0.0003], ["C", 0.1669, 0.669, 0.0129], ["C", 0.3327, 0.0015, 0.0121], ["C", 0.1658, 0.1661, 0.0125], ["C", 0.3323, 0.5013, 0.0136], ["C", 0.5005, 0.8361, 0.012], ["C", 0.5003, 0.3358, 0.0136], ["C", 0.6662, 0.6695, 0.0125], ["C", 0.833, 0.0016, 0.013], ["C", 0.6658, 0.1683, 0.0124], ["C", 0.8364, 0.5026, 0.0125], ["C", 0.9982, 0.8338, 0.0115], ["C", 0.9994, 0.3339, 0.0129], ["Si", 0.1665, 0.6672, 0.0515], ["Si", 0.3332, 0.0001, 0.051], ["Si", 0.1662, 0.166, 0.0513], ["Si", 0.3332, 0.5001, 0.0519], ["Si", 0.5001, 0.834, 0.0512], ["Si", 0.4997, 0.3333, 0.0518], ["Si", 0.6669, 0.6676, 0.0514], ["Si", 0.8333, 0.0001, 0.0514], ["Si", 0.6661, 0.1665, 0.0514], ["Si", 0.8345, 0.5008, 0.0514], ["Si", 0.9996, 0.8334, 0.0509], ["Si", 0.9996, 0.3333, 0.0516], ["C", 0.1667, 0.5, 0.0644], ["C", 0.3333, 0.8333, 0.0644], ["C", 0.1667, 1.0, 0.0644], ["C", 0.3333, 0.3333, 0.0644], ["C", 0.5, 0.6667, 0.0644], ["C", 0.5, 0.1667, 0.0644], ["C", 0.6667, 0.5, 0.0644], ["C", 0.8333, 0.8333, 0.0644], ["C", 0.6667, 1.0, 0.0644], ["C", 0.8333, 0.3333, 0.0644], ["C", 0.0, 0.6667, 0.0644], ["C", 0.0, 0.1667, 0.0644], ["Si", 0.1667, 0.5, 0.1032], ["Si", 0.3333, 0.8333, 0.1032], ["Si", 0.1667, 1.0, 0.1032], ["Si", 0.3333, 0.3333, 0.1032], ["Si", 0.5, 0.6667, 0.1032], ["Si", 0.5, 0.1667, 0.1032], ["Si", 0.6667, 0.5, 0.1032], ["Si", 0.8333, 0.8333, 0.1032], ["Si", 0.6667, 1.0, 0.1032], ["Si", 0.8333, 0.3333, 0.1032], ["Si", 0.0, 0.6667, 0.1032], ["Si", 0.0, 0.1667, 0.1032], ["C", 0.1667, 0.6667, 0.1161], ["C", 0.3333, 0.0, 0.1161], ["C", 0.1667, 0.1667, 0.1161], ["C", 0.3333, 0.5, 0.1161], ["C", 0.5, 0.8333, 0.1161], ["C", 0.5, 0.3333, 0.1161], ["C", 0.6667, 0.6667, 0.1161], ["C", 0.8333, 0.0, 0.1161], ["C", 0.6667, 0.1667, 0.1161], ["C", 0.8333, 0.5, 0.1161], ["C", 0.0, 0.8333, 0.1161], ["C", 0.0, 0.3333, 0.1161], ["Si", 0.1667, 0.6667, 0.1548], ["Si", 0.3333, 0.0, 0.1548], ["Si", 0.1667, 0.1667, 0.1548], ["Si", 0.3333, 0.5, 0.1548], ["Si", 0.5, 0.8333, 0.1548], ["Si", 0.5, 0.3333, 0.1548], ["Si", 0.6667, 0.6667, 0.1548], ["Si", 0.8333, 0.0, 0.1548], ["Si", 0.6667, 0.1667, 0.1548], ["Si", 0.8333, 0.5, 0.1548], ["Si", 0.0, 0.8333, 0.1548], ["Si", 0.0, 0.3333, 0.1548], ["C", 1.0, 0.5, 0.1675], ["C", 0.1667, 0.8333, 0.1675], ["C", 0.0, 0.0, 0.1675], ["C", 0.1667, 0.3333, 0.1675], ["C", 0.3333, 0.6667, 0.1675], ["C", 0.3333, 0.1667, 0.1675], ["C", 0.5, 0.5, 0.1675], ["C", 0.6667, 0.8333, 0.1675], ["C", 0.5, 1.0, 0.1675], ["C", 0.6667, 0.3333, 0.1675], ["C", 0.8333, 0.6667, 0.1675], ["C", 0.8333, 0.1667, 0.1675], ["Si", 1.0, 0.5, 0.2063], ["Si", 0.1667, 0.8333, 0.2063], ["Si", 0.0, 0.0, 0.2063], ["Si", 0.1667, 0.3333, 0.2063], ["Si", 0.3333, 0.6667, 0.2063], ["Si", 0.3333, 0.1667, 0.2063], ["Si", 0.5, 0.5, 0.2063], ["Si", 0.6667, 0.8333, 0.2063], ["Si", 0.5, 1.0, 0.2063], ["Si", 0.6667, 0.3333, 0.2063], ["Si", 0.8333, 0.6667, 0.2063], ["Si", 0.8333, 0.1667, 0.2063], ["C", 0.1667, 0.6667, 0.2193], ["C", 0.3333, 0.0, 0.2193], ["C", 0.1667, 0.1667, 0.2193], ["C", 0.3333, 0.5, 0.2193], ["C", 0.5, 0.8333, 0.2193], ["C", 0.5, 0.3333, 0.2193], ["C", 0.6667, 0.6667, 0.2193], ["C", 0.8333, 0.0, 0.2193], ["C", 0.6667, 0.1667, 0.2193], ["C", 0.8333, 0.5, 0.2193], ["C", 0.0, 0.8333, 0.2193], ["C", 0.0, 0.3333, 0.2193], ["H", 0.1667, 0.6667, 0.2412], ["H", 0.3333, 0.0, 0.2412], ["H", 0.1667, 0.1667, 0.2412], ["H", 0.3333, 0.5, 0.2412], ["H", 0.5, 0.8333, 0.2412], ["H", 0.5, 0.3333, 0.2412], ["H", 0.6667, 0.6667, 0.2412], ["H", 0.8333, 0.0, 0.2412], ["H", 0.6667, 0.1667, 0.2412], ["H", 0.8333, 0.5, 0.2412], ["H", 0.0, 0.8333, 0.2412], ["H", 0.0, 0.3333, 0.2412], ["O", 0.446, 0.3781, 0.7611], ["O", 0.9818, 0.0014, 0.9654], ["O", 0.8563, 0.2869, 0.7295], ["O", 0.1401, 0.7999, 0.5958], ["Ca", 0.1928, 0.8611, 0.87], ["O", 0.4054, 0.3782, 0.6618], ["Ca", 0.3286, 0.8305, 0.6224], ["Al", 0.6797, 0.6401, 0.6166], ["O", 0.9322, 0.2364, 0.8096], ["O", 0.8794, 0.3329, 0.9044], ["O", 0.2236, 0.1257, 0.9091], ["O", 0.8288, 0.1612, 0.5938], ["O", 0.7436, 0.695, 0.865], ["O", 0.0155, 0.1765, 0.8774], ["Ca", 0.0079, 0.2037, 0.7438], ["O", 0.194, 0.0602, 0.8531], ["Ca", 0.011, 0.8607, 0.6247], ["Ca", 0.3264, 0.5097, 0.6217], ["O", 0.9739, 0.5867, 0.6873], ["O", 0.4689, 0.6318, 0.7256], ["O", 0.4135, 0.921, 0.8506], ["O", 0.8409, 0.9512, 0.6459], ["O", 0.0035, 0.7487, 0.8339], ["Al", 0.183, 0.1792, 0.8788], ["Ca", 0.9887, 0.5362, 0.7394], ["O", 0.4111, 0.068, 0.7642], ["O", 0.4919, 0.0235, 0.9075], ["Ca", 0.7119, 0.2104, 0.824], ["Al", 0.6629, 0.8625, 0.6326], ["Ca", 0.7864, 0.9297, 0.6913], ["O", 0.6694, 0.0116, 0.7969], ["O", 0.8002, 0.6184, 0.6438], ["O", 0.2316, 0.6076, 0.6529], ["Ca", 0.9183, 0.8366, 0.744], ["O", 0.5607, 0.9297, 0.6476], ["O", 0.8098, 0.6449, 0.9653], ["Ca", 0.4135, 0.5937, 0.6784], ["O", 0.3504, 0.1924, 0.8087], ["O", 0.3315, 0.6691, 0.5944], ["Al", 0.1643, 0.6881, 0.6762], ["Ca", 0.1113, 0.9937, 0.8097], ["O", 0.8283, 0.159, 0.9664], ["O", 0.7198, 0.093, 0.8667], ["O", 0.3978, 0.1544, 0.7017], ["O", 0.3268, 0.6597, 0.967], ["O", 0.5395, 0.2157, 0.8559], ["Ca", 0.4547, 0.9915, 0.6816], ["Al", 0.5369, 0.0575, 0.873], ["O", 0.3732, 0.7882, 0.7596], ["O", 0.0248, 0.5037, 0.9656], ["O", 0.6762, 0.8547, 0.9651], ["O", 0.6684, 0.4353, 0.6918], ["Ca", 0.4866, 0.8318, 0.9381], ["O", 0.7953, 0.728, 0.702], ["Al", 0.374, 0.2038, 0.844], ["Ca", 0.4749, 0.2973, 0.6211], ["Ca", 0.6451, 0.1178, 0.7523], ["Ca", 0.5948, 0.4603, 0.8766], ["O", 0.5889, 0.9482, 0.7163], ["O", 0.1182, 0.7, 0.901], ["Ca", 0.81, 0.3242, 0.6849], ["Ca", 0.3262, 0.3327, 0.9356], ["O", 0.5, 0.0066, 0.9648], ["O", 0.5216, 0.5057, 0.5968], ["O", 0.1308, 0.8416, 0.7385], ["Al", 0.4546, 0.2397, 0.7787], ["Ca", 0.898, 0.493, 0.6196], ["Ca", 0.9959, 0.6632, 0.9388], ["O", 0.3146, 0.1477, 0.5954], ["O", 0.9505, 0.0224, 0.7757], ["O", 0.1953, 0.8575, 0.6626], ["O", 0.3408, 0.1821, 0.9665], ["O", 0.1616, 0.8305, 0.9654], ["O", 0.8609, 0.9148, 0.8262], ["O", 0.8096, 0.5835, 0.7535], ["O", 0.3013, 0.7376, 0.702], ["O", 0.576, 0.6759, 0.6418], ["Al", 0.4937, 0.2962, 0.679], ["O", 0.1976, 0.8298, 0.7944], ["Al", 0.2731, 0.8855, 0.7609], ["Ca", 0.6669, 0.1498, 0.6235], ["O", 0.1244, 0.4271, 0.767], ["Al", 0.6471, 0.4916, 0.9529], ["Al", 0.7639, 0.4977, 0.7854], ["O", 0.7974, 0.0233, 0.9165], ["Ca", 0.3055, 0.0143, 0.9373], ["O", 0.1627, 0.3383, 0.5958], ["Al", 0.0448, 0.4167, 0.799], ["Al", 0.8642, 0.1752, 0.8926], ["Ca", 0.168, 0.9926, 0.7012], ["Al", 0.0745, 0.6698, 0.8119], ["O", 0.159, 0.5681, 0.8212], ["O", 0.5564, 0.2111, 0.6558], ["O", 0.6452, 0.3065, 0.7859], ["Ca", 0.9838, 0.1753, 0.6236], ["O", 0.4945, 0.9988, 0.5948], ["O", 0.172, 0.3461, 0.9676], ["Ca", 0.1027, 0.4964, 0.8876], ["O", 0.3509, 0.3287, 0.8646], ["Ca", 0.6847, 0.2078, 0.9365], ["Ca", 0.8042, 0.9202, 0.8722], ["Ca", 0.6106, 0.5214, 0.729], ["Al", 0.4392, 0.7813, 0.7266], ["Al", 0.1811, 0.4992, 0.9523], ["O", 0.6729, 0.8133, 0.5971], ["O", 0.8849, 0.3122, 0.6441], ["Al", 0.8477, 0.0392, 0.8023], ["O", 0.992, 0.0368, 0.7146], ["O", 0.6821, 0.3416, 0.5963], ["Ca", 0.3605, 0.5263, 0.7662], ["O", 0.828, 0.6669, 0.5947], ["O", 0.5018, 0.5004, 0.9675], ["O", 0.2382, 0.492, 0.9197], ["O", 0.6007, 0.4412, 0.9197], ["O", 0.0002, 0.0063, 0.5953], ["Al", 0.8133, 0.608, 0.6801], ["Ca", 0.4289, 0.858, 0.8091], ["Al", 0.8241, 0.7282, 0.8329], ["O", 0.669, 0.3506, 0.9676], ["O", 0.938, 0.5105, 0.7935], ["O", 0.7266, 0.5938, 0.8093], ["Al", 0.8361, 0.0107, 0.9515]]}, "definitions": "The barrier for holes is the channel's valence edge less the insulator's, and that for electrons is the insulator's conduction edge less the channel's. By our own rule, the glass's valence edge passes over one filled level for every 20 anions, which in oxides usually puts it 0.2 to 0.7 eV under the highest, and with nitrogen can put it further. Its conduction edge passes over up to as many empty levels that are spread over fewer than ten atoms.", "run_times": ["r²SCAN and HSE06 on the channel's crystal (8 atoms): 8 s on 16 vCPUs (Intel Xeon).", "melt, quench and vibrations of the glass with PET-MAD, 6 runs (121 atoms): 2,445 to 3,901 s each on 4 vCPUs (AMD EPYC).", "r²SCAN relaxation of the glass in the DFT code, 6 runs (121 atoms): 90 to 848 s each on 16 vCPUs (AMD EPYC).", "levels of the glass in the DFT code, once with HSE06 and twice with dielectric-dependent PBE0, 6 runs (121 atoms): 281 to 535 s each on 16 vCPUs (AMD EPYC, Intel Xeon).", "melt and quench of the insulator on the channel with PET-MAD, 10 runs (290 atoms): 707 to 3,096 s each on 16 vCPUs (AMD EPYC, Intel Xeon).", "r²SCAN relaxation of the stack in the DFT code, 10 runs (386 atoms): 170 to 411 s each on 16 vCPUs (AMD EPYC, Intel Xeon)."]}